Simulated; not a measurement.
{"material": "amorphous Zr₅₇Ir₂₆Ta₁₇", "nominal_atomic_percent": {"Ir": 26.0, "Ta": 17.0, "Zr": 57.0}, "how_its_cells_were_made": "The learned potential PET-MAD-S 1.6 cooled 6 melts of about 100 atoms (starting temperature 2500 to 2800 K) at 20 to 22 K/ps, with its pressure corrected to DFT's, to 45% of their starting temperature, and then to 300 K in a few ps. VASP, in r²SCAN at one k-point, without spin, then relaxed each glass's atoms and volume at 0 K. So fast a quench leaves more disorder than a real glass has, and the composition may really crystallise or unmix.", "cell": "Number 5 of 6. One cell's values scatter about the glass's.", "atoms_in_the_cell": {"Ir": 25, "Ta": 17, "Zr": 56}, "structure": {"method": "A learned potential's quench, relaxed in r²SCAN by VASP.", "cubic_cell_side_angstrom": 12.526, "positions_angstrom": {"Ir": [[4.94, 11.53, 7.95], [2.09, 1.81, 2.06], [3.06, 10.51, 2.67], [8.66, 0.96, 11.73], [2.52, 8.0, 5.91], [10.94, 0.21, 0.54], [10.56, 2.38, 7.75], [7.61, 7.57, 8.01], [10.53, 5.55, 4.67], [3.48, 5.16, 11.38], [8.89, 10.29, 8.78], [10.85, 10.18, 1.75], [2.17, 10.58, 12.19], [1.96, 11.28, 6.86], [6.4, 8.52, 3.87], [6.22, 1.04, 2.56], [11.9, 11.17, 6.05], [4.65, 10.71, 10.8], [8.26, 7.34, 12.03], [0.12, 6.28, 0.9], [3.54, 2.4, 11.98], [5.71, 1.97, 8.02], [1.22, 7.06, 3.46], [2.92, 2.84, 4.66], [12.13, 6.34, 8.61]], "Ta": [[12.17, 3.64, 9.44], [5.86, 5.94, 3.54], [8.1, 2.26, 6.8], [7.74, 5.87, 9.96], [8.59, 11.96, 1.75], [6.86, 3.74, 2.23], [4.11, 3.94, 7.37], [1.17, 3.53, 6.8], [12.14, 10.78, 11.85], [12.09, 2.0, 2.14], [10.91, 2.69, 12.03], [6.06, 11.0, 3.0], [11.54, 10.7, 8.99], [1.04, 5.82, 10.97], [6.52, 11.43, 12.45], [8.27, 1.03, 4.26], [5.02, 6.26, 9.32]], "Zr": [[3.32, 1.02, 6.93], [3.3, 8.07, 11.08], [4.74, 9.23, 0.79], [9.22, 10.62, 11.48], [0.95, 9.79, 4.4], [8.23, 4.21, 12.33], [1.02, 1.03, 11.55], [9.68, 12.27, 6.8], [2.04, 11.16, 9.59], [3.07, 5.44, 4.97], [0.94, 0.9, 4.77], [10.66, 0.54, 10.0], [4.09, 3.49, 1.96], [2.42, 3.1, 9.49], [10.95, 2.71, 5.09], [9.99, 7.96, 9.43], [4.37, 0.7, 10.17], [8.76, 3.01, 9.7], [10.7, 8.02, 0.21], [6.32, 0.05, 5.89], [5.82, 6.13, 0.07], [2.83, 6.18, 1.22], [11.04, 7.88, 3.29], [6.84, 4.78, 7.35], [8.31, 4.26, 4.59], [8.79, 10.27, 4.19], [6.67, 8.87, 10.4], [0.11, 6.46, 5.9], [4.07, 8.98, 8.33], [5.56, 2.93, 4.92], [3.84, 0.43, 3.77], [0.93, 11.88, 1.85], [1.11, 3.73, 0.23], [0.38, 8.49, 10.52], [10.92, 12.2, 3.69], [0.78, 8.92, 7.61], [3.75, 8.13, 3.45], [3.93, 12.5, 0.75], [5.25, 7.2, 6.28], [7.86, 9.2, 1.43], [10.6, 5.45, 11.07], [1.09, 8.78, 1.26], [10.39, 9.0, 6.47], [5.62, 3.64, 10.21], [9.22, 2.2, 1.95], [0.29, 0.86, 7.85], [2.33, 6.17, 8.26], [0.8, 4.27, 3.47], [4.13, 10.34, 5.52], [10.83, 4.68, 1.93], [8.33, 6.38, 2.19], [8.28, 7.23, 5.33], [9.98, 5.18, 7.49], [7.03, 9.86, 6.84], [7.28, 12.33, 9.38], [6.35, 1.84, 12.52]]}}, "density": {"method": "The volume that VASP's r²SCAN gave after the learned potential's quench.", "known_error": "Against 31 measured amorphous metals it was 3% high on average, and its root-mean-square error in a change was 9%.", "g_per_cm3": 11.0}, "resistivity": {"method": "Calculated by the Kubo–Greenwood formula, in r²SCAN without spin, by our plane-wave PAW DFT code, at 500 eV on a shifted 3×3×3 mesh. The formula's delta function is broadened to a half-width of 0.1 eV at 1/e of its height. The conductivity is averaged over the axes. The structure is VASP's relaxed one, with no thermal motion, so the temperature enters only by the Fermi function. Spin–orbit coupling, localisation beyond the cell, and a real sample's impurities, voids and surfaces are left out.", "known_error": "It narrowly missed our bar on 93 measured amorphous metals with under 40% of Mn, Fe and Co. It was about 10% low on average, and the root-mean-square error of the logarithm was 26% (32% among films), against 53% for one constant. By a split made afterwards, the 71 that are based on transition metals give 21% against 28%, with 83% of clearly different pairs in the right order, where our bar is 85%. All ten that measure over 300 µΩ cm came out at 0.4 to 0.7 of that. Only one of the 93 held nitrogen, and none was a boride or phosphide of an early transition metal.", "at_300_k_microohm_cm": 157.0, "at_other_broadenings_microohm_cm": {"0.05 eV": 164.0, "0.2 eV": 155.0, "0.4 eV": 150.0}, "notes_on_the_results": {"cautions": ["Among the checked alloys that were calculated at 100 to 200 µΩ cm, one constant did as well as this method (22%), so a small difference from another such alloy may not be real."]}}, "density_of_states": {"method": "Our sums over the same levels, in r²SCAN without spin, by our plane-wave PAW DFT code, each broadened by exp(−x²/s²) with s = 0.15 eV, and counting both spins.", "known_error": "It wasn't checked against measurements. A measured Sommerfeld coefficient is larger than the bare one, by the electrons' coupling to vibrations and spins.", "at_the_fermi_level_per_ev_and_atom": 0.9}, "run_times": ["r²SCAN ground state and Kubo–Greenwood sums in our DFT code (98 atoms): 411 s on 16 vCPUs (AMD EPYC)."]}